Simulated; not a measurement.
{"formula": "LaY2Mg5", "space_group": "I4/mmm", "property": "magnetic ground state among collinear orders", "method": {"name": "r²SCAN", "program": "dft", "known_error": "On metals with no moment on V to Ni or in an f shell in our tests, it told rightly whether a magnet has a net moment or is an antiferromagnet in 4 of 7, gave moments to 7 of 18 that have no magnetic order, and made weak magnets' moments several times too large. Its competing phases and elements may have used any of our builds. Put on one zero, their energies agreed within 0.13 meV per atom in nine of ten, but about one magnetic run in fifty ended in another state."}, "notes": ["The moments are spins alone, and a site's is that within a sphere whose radius is about 0.4 of its atom's shortest bond.", "The polarisation is averaged over about 0.1 eV."], "caution": "Some of these results are doubtful; see the notes after them.", "structure": {"cell": {"a": 5.351, "c": 15.197}, "sites": [["La", "2a", 0, 0, 0], ["Y", "4e", 0, 0, 0.2604], ["Mg", "2b", 0, 0, 0.5], ["Mg", "8g", 0, 0.5, 0.1239]], "relaxed_in": "r²SCAN", "starting_structure": "a calculated one from the Alexandria database"}, "values": {"magnetic_order": "ferromagnetic", "kind_of_order_is_decided_in_this_method": false, "net_moment_μB_per_formula_unit": 0.47, "magnetisation_T": 0.025, "site_moments_μB": {"La": -0.05, "Y": 0.13}, "spin_polarisation_at_fermi_level_percent": 29, "list_of_orders": [{"order": "parallel spins", "energy_meV_per_magnetic_atom": 0}, {"order": "no moments", "energy_meV_per_magnetic_atom": 8.8}]}, "ground_state": {"method": "r²SCAN", "program": "dft", "energy_above_hull_meV_per_atom": 18}, "notes_on_the_results": {"notes": ["By their coarse meshes of k-points, the list's energies can be several meV off.", "The magnetic order is undecided, since a rougher run with opposed spins, which are slight within the atomic spheres, ended near or below parallel spins and wasn't followed up. The values are for the lowest of the other states. DFT often gives a metal weak moments that the real one lacks, so this one's may not be real.", "No state is clearly lower than this one, of those found from seven collinear starts. The list's distances and energies, per Y, are from rougher runs with fewer k-points, on the structure relaxed from parallel spins. With the full k-points, and relaxed only where that promised a gain, the best other state lies 5.0 meV per Y higher. One rougher run, whose opposed spins are slight within the atomic spheres, ended 3.4 meV per Y above parallel spins, and isn't counted among the other states. So parallel spins may lead by less or not at all."]}}